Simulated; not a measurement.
{"formula": "V6O13", "space_group": "Cm", "property": "magnetic ordering temperature, exchange couplings and magnons", "method": {"name": "r²SCAN linear response, with a classical Monte Carlo", "program": "The DFT code and UppASD 6.0.2"}, "notes": ["These values belong to the calculated collinear order, which may well not be the real one, and another order would have others.", "The spins are turned slightly, with all the electrons free to relax, and the energy is mapped on E = −Σ J e·e over pairs of unit vectors, so a positive J favours parallel spins.", "The response leaves out the U with which the crystal was relaxed.", "The Curie–Weiss temperature is much rougher than an ordering temperature, and can have the wrong sign where couplings compete.", "A coupling's neighbours are the number of such pairs that an atom of its first site has, on average.", "An element's sites are numbered as they come in the structure.", "The remaining notes are on the crystal's structure and ground state.", "r²SCAN+U can choose the wrong magnetic order, or give one to a crystal that really has none.", "A U can give moments to a compound with one d electron that really has none, as it does the metal SrVO₃, and VO₂, whose ions really pair."], "caution": "Some of these results are doubtful; see the notes after them.", "structure": {"cell": {"a": 11.941, "b": 3.664, "c": 10.135, "beta": 100.85}, "sites": [["V", "2a", 0, 0, 0], ["V", "2a", 0.0543, 0, 0.3633], ["V", "2a", 0.1259, 0, 0.7256], ["V", "2a", 0.7005, 0, 0.9971], ["V", "2a", 0.7586, 0, 0.3594], ["V", "2a", 0.8266, 0, 0.7231], ["O", "2a", 0.027, 0, 0.1654], ["O", "2a", 0.0899, 0, 0.5598], ["O", "2a", 0.161, 0, 0.9519], ["O", "2a", 0.2324, 0, 0.361], ["O", "2a", 0.2936, 0, 0.747], ["O", "2a", 0.5326, 0, 0.9764], ["O", "2a", 0.5918, 0, 0.3624], ["O", "2a", 0.6654, 0, 0.7705], ["O", "2a", 0.7346, 0, 0.1625], ["O", "2a", 0.7993, 0, 0.5585], ["O", "2a", 0.853, 0, 0.9552], ["O", "2a", 0.9137, 0, 0.3613], ["O", "2a", 0.9739, 0, 0.7686]], "relaxed_in": "r²SCAN+U (U = 1 eV on V)", "starting_structure": "a measured one from the Crystallography Open Database"}, "values": {"curie_temperature_K": 195, "mean_field_temperature_K": 583, "curie_weiss_temperature_K": 408, "model_keeps_the_order": true, "magnon_bandwidth_meV": 821, "spin_wave_stiffness_meV_Å2": 184, "exchange_stiffness_pJ_per_m": 1.4, "mean_spins_with_what_they_induce_μB": {"V5": 1.07, "V2": 0.75, "V6": 0.36, "V3": 0.9, "V4": 0.91, "V1": 0.36}, "chief_couplings": [{"pair": "V4–V1", "distance_Å": 3.02, "neighbours": 2, "J_meV": 4.1}, {"pair": "V4–V1", "distance_Å": 3.57, "neighbours": 1, "J_meV": 58.2}, {"pair": "V6–V3", "distance_Å": 3.02, "neighbours": 2, "J_meV": 3.6}, {"pair": "V6–V3", "distance_Å": 3.57, "neighbours": 1, "J_meV": 56.9}, {"pair": "V5–V2", "distance_Å": 3.06, "neighbours": 2, "J_meV": 14.2}, {"pair": "V5–V2", "distance_Å": 3.52, "neighbours": 1, "J_meV": 67.1}, {"pair": "V6–V1", "distance_Å": 3.16, "neighbours": 1, "J_meV": 0.46}, {"pair": "V3–V4", "distance_Å": 3.29, "neighbours": 2, "J_meV": 0.11}, {"pair": "V6–V4", "distance_Å": 3.4, "neighbours": 1, "J_meV": 0.05}, {"pair": "V5–V4", "distance_Å": 3.61, "neighbours": 1, "J_meV": 20.7}, {"pair": "V5–V6", "distance_Å": 3.62, "neighbours": 1, "J_meV": 20.9}, {"pair": "V5–V5", "distance_Å": 3.66, "neighbours": 2, "J_meV": 41.4}, {"pair": "V2–V2", "distance_Å": 3.66, "neighbours": 2, "J_meV": 40.4}, {"pair": "V2–V1", "distance_Å": 3.62, "neighbours": 1, "J_meV": 17.9}]}, "ground_state": {"method": "r²SCAN+U", "program": "dft", "energy_above_hull_meV_per_atom": 0, "magnetic_order": "ferromagnetic", "kind_of_order_is_decided_in_this_method": false}, "notes_on_the_results": {"notes": ["An oxide or a halide without a gap is often a false metal, whose couplings can be far from the real crystal's.", "In this calculation it is a metal. The moment on O12 (0.11 μB) counts as induced, and not as a spin. Induced moments are by Hirshfeld's partitioning. The spins of V6 and V1 are given the atoms' own moments, by Hirshfeld's partitioning, since the DFT code's figure for the moment that turns with each is much smaller, or of the other sign. The magnons depend on that choice, and are rough.", "All of one atom's couplings add up to: V5 +178, V2 +162, V6 +92.1, V3 +67.7, V4 +79.6, V1 +91.2 meV. The model fades them out between 12 and 24 Å, and each sum is of the faded ones, though the chief couplings are given whole.", "In the model this order is stable against every small turn, so no spiral, canting or other order lies lower.", "Moments this small change their size as they turn, which the model leaves out, so the temperatures may be wrong by a factor of two or more.", "The magnons are from linear spin-wave theory without anisotropy. Their stiffness is the geometric mean of three principal values that run from 73 to 310 meV Å². The higher magnons would be broadened by the electrons' spin flips. The model holds these small moments at a fixed size, so its magnons may be far off.", "The response is on a k-mesh of 216 points, with a smearing of 0.1 eV.", "A metal's distant couplings converge slowly. In our test on 142 metals of up to 16 atoms, by the force theorem, a k-mesh 1.5 times as fine, with the couplings faded out by 36 Å, changed the mean-field temperature by a median 1%. It changed those stiffnesses and magnon speeds that we would give as values by a median 3%, and one in ten by over 14%, and it reversed the order's stability against small turns in 9 of the metals.", "The remaining notes are on the crystal's structure and ground state.", "The ground state's band gap isn't given, since it didn't pass our checks.", "The crystal's relaxation began in space group Pc with 38 atoms in the primitive cell, and ended within 0.03 Å of the higher symmetry of space group Cm.", "The magnetic order is undecided, since the lowest states are too close to rank with confidence."]}, "run_times": {"this_property": ["r²SCAN single point (38 atoms, 36 k-points, spin-polarised, light settings): 32 s on 16 vCPUs (AMD EPYC).", "r²SCAN single point with exchange couplings (38 atoms, 216 k-points, spin-polarised): 25 min on 60 vCPUs (Intel Xeon).", "UppASD, classical Heisenberg Monte Carlo temperature scan with the model's ground state and spin waves (12 spins and 9,498 couplings per cell, supercells of some thousands of spins): 7.2 min on 2 vCPUs (AMD EPYC).", "Together these used 25 vCPU-hours."]}}